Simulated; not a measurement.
{"formula": "ScCu5Al2", "space_group": "P4/mmm", "property": "plasma frequency and Fermi velocity", "method": {"name": "r²SCAN", "program": "The DFT code and BoltzTraP2 26.3.1", "known_error": "In our tests on 28 metals, its plasma frequencies missed the measured ones by 13% in the median and were mostly too high, most of all in the magnets Fe and FeSn, at 1.7 and 2.6 times the measured."}, "notes": ["BoltzTraP2 interpolated the bands from 450 irreducible k-points. The sums over the Fermi surface are at 300 K, without spin–orbit coupling. The plasma frequency is Drude's, unscreened. All electrons are taken to have one mean free path λ, which isn't calculated. Correlations that make electrons heavier are left out."], "values": {"plasma_frequency_eV": 5.09, "rms_fermi_velocity_1e5_m_per_s": 6.38, "resistivity_times_mean_free_path_1e-16_ohm_m2": 13.0, "lowest_plasma_frequency_eV": 4.72, "highest_plasma_frequency_eV": 5.27, "resistivity_times_mean_free_path_along_best_axis_1e-16_ohm_m2": 12.7, "resistivity_times_mean_free_path_along_worst_axis_1e-16_ohm_m2": 13.5}, "structure": {"cell": {"a": 4.238, "c": 6.016}, "sites": [["Sc", "1a", 0, 0, 0], ["Cu", "1d", 0.5, 0.5, 0.5], ["Cu", "4i", 0, 0.5, 0.2684], ["Al", "1b", 0, 0, 0.5], ["Al", "1c", 0.5, 0.5, 0]], "relaxed_in": "r²SCAN", "starting_structure": "a calculated one from the Open Quantum Materials Database"}, "ground_state": {"method": "r²SCAN", "program": "dft", "energy_above_hull_meV_per_atom": 94, "magnetic_order": "none"}, "notes_on_the_results": {"notes": ["The plasma frequency is 5.27 eV in the ab plane and 4.72 along c, with a root mean square of 5.09. On their own k-mesh, these sums have 0.33 states per eV and atom at the Fermi level.", "The resistivity times λ is 12.7 × 10⁻¹⁶ Ω m² in the ab plane and 13.5 along c, with a harmonic mean of 13.0."]}, "run_times": {"this_property": ["r²SCAN single point with band energies, 2 runs (8 atoms, 392 k-points): 19 s (bands at 75 k-points) and 23 s (bands at 189 k-points) on 4 vCPUs (Intel Xeon).", "r²SCAN single point with band energies, 3 runs (8 atoms, 392 k-points): from 12 s to 13 s (both of those: bands at 320 k-points) on 16 vCPUs (Intel Xeon), summing to 37 s.", "BoltzTraP2, band interpolation and Boltzmann transport, 3 runs (8 atoms, 6 bands): from 10 s (75 irreducible k-points) to 12 s (189 irreducible k-points) on 4 vCPUs (AMD EPYC), summing to 33 s.", "Together these used 15 vCPU-minutes."]}}